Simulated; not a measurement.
{"material": "amorphous Mg₆₁Ta₃₂Ni₇", "nominal_atomic_percent": {"Mg": 61.0, "Ni": 7.0, "Ta": 32.0}, "how_its_cells_were_made": "The learned potential PET-MAD-S 1.6 cooled 6 melts of about 100 atoms (starting temperature 2300 to 2500 K) at 26 to 77 K/ps, with its pressure corrected to DFT's, to 45% of their starting temperature, and then to 300 K in a few ps. VASP, in r²SCAN at one k-point, without spin, then relaxed each glass's atoms and volume at 0 K. So fast a quench leaves more disorder than a real glass has, and the composition may really crystallise or unmix.", "caution": "Some of these results are doubtful; see the notes after them.", "cells": 6, "density": {"method": "The volume that VASP's r²SCAN gave after the learned potential's quench.", "known_error": "Against 31 measured amorphous metals it was 3% high on average, and its root-mean-square error in a change was 9%.", "g_per_cm3": 6.31}, "resistivity": {"method": "Calculated by the Kubo–Greenwood formula, in r²SCAN without spin, by our plane-wave PAW DFT code, at 500 eV on a shifted 3×3×3 mesh. The formula's delta function is broadened to a half-width of 0.1 eV at 1/e of its height. The cells' conductivities are averaged over the axes and then over the cells. The structure is VASP's relaxed one, with no thermal motion, so the temperature enters only by the Fermi function. Spin–orbit coupling, localisation beyond the cell, and a real sample's impurities, voids and surfaces are left out.", "known_error": "It narrowly missed our bar on 93 measured amorphous metals with under 40% of Mn, Fe and Co. It was about 10% low on average, and the root-mean-square error of the logarithm was 26% (32% among films), against 53% for one constant. By a split made afterwards, the 71 that are based on transition metals give 21% against 28%, with 83% of clearly different pairs in the right order, where our bar is 85%. All ten that measure over 300 µΩ cm came out at 0.4 to 0.7 of that. Only one of the 93 held nitrogen, and none was a boride or phosphide of an early transition metal.", "numerical_tests": "In tests on other cells, a 4×4×4 mesh moved seven resistivities by −2 to +7%. In PBEsol, 200 atoms moved three glasses' by about 1%, and raised a better conductor's by 19%. Our own sum on VASP's matrix elements agreed within 3% in three cells, in r²SCAN and PBEsol.", "cautions": ["Some of these results are doubtful; see the notes after them."], "at_300_k_microohm_cm": 142.0, "its_standard_error_over_the_cells": 4.0, "by_cell_microohm_cm": {"1": 127.0, "2": 140.0, "3": 153.0, "4": 144.0, "5": 148.0, "6": 142.0}, "at_other_broadenings_microohm_cm": {"0.05 eV": 147.0, "0.2 eV": 137.0, "0.4 eV": 133.0}, "notes_on_the_results": {"cautions": ["In cells 1 and 3, Bragg reflections are stronger than in most of our glasses, and such partial order can lower the resistivity.", "In cell 3, the program found no broadening at which the conductivity is level at 300 K.", "Among the checked alloys that were calculated at 100 to 200 µΩ cm, one constant did as well as this method (22%), so a small difference from another such alloy may not be real."]}}, "thermal_conductivity": {"method": "The electrons' part is from the same Kubo–Greenwood sums, in r²SCAN without spin, by our plane-wave PAW DFT code. The vibrations' part is by the harmonic theory of Allen and Feldman, in r²SCAN without spin, by our plane-wave PAW DFT code. That relaxed the atoms of cells 1 and 2 again, and found the force constants by perturbation theory, at 500 eV and Γ with the levels smeared by 0.2 eV. They were interpolated to 4×4×4 wavevectors, and the theory's delta function was given a standard deviation of 0.54 meV. The structure is frozen at every temperature. Anharmonicity and the long free paths of sound waves are left out.", "known_error": "It failed our check on 17 totals from laboratories, with a root-mean-square error of the logarithm of 44%, against 42% for a guess from one resistivity for all. Without one paper's three Fe–Sn films, whose values are indirect, those are 27 and 39%. By a split made afterwards, the seven non-magnetic ones, all bulk glasses of Zr or Pd, give 9 and 15%, but are too few to judge by. The electrons' part has the resistivity's error. In five non-magnetic glasses the vibrations' part was 0.4 to 0.8 of what the measured total leaves after the Wiedemann–Franz law. Only room temperature was compared.", "total_at_300_k_w_per_m_k": 5.71, "electrons_part_at_300_k_w_per_m_k": 5.24, "their_lorenz_number_v2_per_k2": 2.47e-08, "vibrations_part_at_300_k_w_per_m_k": 0.48, "total_by_temperature_w_per_m_k": {"100 K": 2.08, "150 K": 3.01, "200 K": 3.91, "250 K": 4.81, "300 K": 5.71, "400 K": 7.54, "500 K": 9.38, "600 K": 11.2}}, "thermopower": {"method": "The same Kubo–Greenwood sums, in r²SCAN without spin, by our plane-wave PAW DFT code.", "known_error": "It isn't converged in the mesh or the broadening, and halving or doubling that flipped its sign in about a third of 270 alloys. In three papers' nine glasses, eight of them based on Ca or Ga, its sign was right, and its root-mean-square error was 4 µV/K, against 6 for guessing zero. It didn't follow their changes with composition.", "at_300_k_microvolt_per_k": 3.0, "its_standard_error_over_the_cells": 2.0, "at_other_broadenings_microvolt_per_k": {"0.05 eV": 3.3, "0.2 eV": 2.6}}, "density_of_states": {"method": "Our sums over the same levels, in r²SCAN without spin, by our plane-wave PAW DFT code, each broadened by exp(−x²/s²) with s = 0.15 eV, and counting both spins.", "known_error": "It wasn't checked against measurements. A measured Sommerfeld coefficient is larger than the bare one, by the electrons' coupling to vibrations and spins.", "at_the_fermi_level_per_ev_and_atom": 0.56, "bare_sommerfeld_coefficient_mj_per_k2_and_mole_of_atoms": 1.3, "by_depth_below_the_fermi_level_per_ev_and_atom": {"0.5 eV": 0.68, "1 eV": 0.78, "1.5 eV": 0.84, "2 eV": 0.94, "2.5 eV": 0.76, "3 eV": 0.61, "3.5 eV": 0.54, "4 eV": 0.46, "4.5 eV": 0.27, "5 eV": 0.21, "5.5 eV": 0.19, "6 eV": 0.17, "6.5 eV": 0.1, "7 eV": 0.1, "7.5 eV": 0.05, "8 eV": 0.01}}, "thermodynamics": {"method": "Our harmonic sums over the modes of cells 1 and 2, in r²SCAN without spin, by our plane-wave PAW DFT code, at constant volume and with no part for electrons or spins.", "known_error": "They weren't checked against measurements. They leave out anharmonicity, expansion, the glass transition and the configurational entropy.", "heat_capacity_j_per_g_k": {"100 K": 0.203, "150 K": 0.257, "200 K": 0.283, "250 K": 0.296, "300 K": 0.305, "400 K": 0.313, "500 K": 0.317, "600 K": 0.319}, "vibrational_entropy_at_300_k_j_per_k_and_mole_of_atoms": 34.0, "zero_point_energy_mev_per_atom": 31.5}, "notes_on_the_results": {"caution": ["Some or all of this alloy's cells have partly unmixed, into domains about as wide as a cell. So the values can depend on the cell's size, and needn't be a uniform glass's."], "remarks": ["1 of the 6 melts showed Bragg peaks at first, and ended amorphous only when cooled again, faster."]}, "run_times": ["r²SCAN ground state and Kubo–Greenwood sums in our DFT code, 6 runs (100 atoms): 310 to 454 s each on 16 vCPUs (AMD EPYC, Intel Xeon).", "r²SCAN relaxation, perturbation theory and Allen–Feldman sums in our DFT code, 2 runs (100 atoms): 2,502 to 2,547 s each on 16 vCPUs (AMD EPYC)."]}